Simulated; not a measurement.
{"formula": "Ba6PdPt2Ag", "space_group": "R3", "property": "Bader charges", "method": {"name": "r²SCAN, with Bader's analysis of the density", "program": "our DFT code", "known_error": "In our tests on over 100 crystals, our DFT code's and VASP's mean charges of an element differed by 0.01 e in the median, and by about 0.3 e at most, in perchlorates, where our DFT code's match a calculation with all the electrons."}, "notes": ["A Bader charge is not an oxidation state: in a salt it's usually smaller, and in an alloy it also counts how the atoms share the space.", "Our own script averages the atoms' charges, and gives any maximum of the density on a bond between two like atoms of a non-metal or metalloid to those atoms.", "Electrons between the atoms, as in an electride, count as an atom's unless the density has a maximum there.", "The values leave out spin–orbit coupling."], "values": {"mean_charges_e": {"Ba": 1.06, "Pd": -1.58, "Pt": -1.74, "Ag": -1.31}, "mean_basin_volumes_Å3": {"Ba": 37.3, "Pd": 45.2, "Pt": 45.6, "Ag": 51.0}}, "structure": {"cell": {"a": 7.972, "c": 22.413}, "sites": [["Ba", "9b", 0.0025, 0.348, 0], ["Ba", "9b", 0.0116, 0.6352, 0.504], ["Pd", "3a", 0, 0, 0.928], ["Pt", "3a", 0, 0, 0.2513], ["Pt", "3a", 0, 0, 0.7463], ["Ag", "3a", 0, 0, 0.4322]], "relaxed_in": "r²SCAN", "starting_structure": "a calculated one from the Alexandria database"}, "ground_state": {"method": "r²SCAN", "program": "our DFT code", "energy_above_hull_meV_per_atom": 62, "magnetic_order": "none"}, "run_times": {"this_property": ["Our DFT code, r²SCAN single point with Bader charges (10 atoms, 245 k-points): 27 s on 16 vCPUs (AMD EPYC)."]}}